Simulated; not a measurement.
{"formula": "Al2VBr8", "space_group": "C2/c", "property": "effective masses", "method": {"name": "r²SCAN+U+rVV10 without spin–orbit coupling or phonons, as the bare bands' conductivity masses, averaged over each edge's carriers at 300 K", "program": "The DFT code and BoltzTraP2 26.3.1"}, "notes": ["A carrier's mass is the harmonic mean over directions.", "The distance to the next band is the least at one k-point, among the states within 0.1 eV of the edge.", "The moments are held in their order, which a real crystal may have lost at 300 K. Another order, even of nearly the same energy, can halve or double a heavy mass.", "Values are capped at 50 mₑ. A heavier mass is only rough, and the interpolation's noise can make it far too light.", "These masses can depend strongly on the U, and with the same U two codes differed by a quarter in one of our tests. Real carriers in such a crystal may hop as small polarons, which are left out.", "Coordinates of k are in the reciprocal axes of the conventional cell.", "The remaining notes are on the crystal's structure and ground state.", "In our tests on five chlorides and bromides, the gap in r²SCAN with a U was up to 1.5 eV too narrow.", "r²SCAN+U+rVV10 can choose the wrong magnetic order, or give one to a crystal that really has none."], "caution": "Some of these results are doubtful; see the notes after them.", "values": {"electron_mass_mₑ": 11, "electron_masses_by_direction_mₑ": {"along b": 3.9, "at 9° from [10−1]": "over 50", "at 19° from [101]": "over 50"}, "electron_density_of_states_mass_mₑ": 11, "effective_density_of_conduction_states_at_300_K_per_cm3": 9e+20, "conduction_bottom_at": "zone-boundary point k = (0.5, 0.5, 0)", "distance_to_the_next_conduction_band_of_its_spin_eV": 0.0, "hole_mass_mₑ": 44, "hole_masses_by_direction_mₑ": {"along b": 16, "at 9° from [10−1]": "over 50", "at 19° from [101]": "over 50"}, "hole_density_of_states_mass_mₑ": 16, "effective_density_of_valence_states_at_300_K_per_cm3": 1.7e+21, "valence_top_at": "zone-boundary point k = (0.5, 0.5, −0.5)", "distance_to_the_next_valence_band_of_its_spin_eV": 0.02}, "structure": {"cell": {"a": 18.051, "b": 7.9, "c": 12.342, "beta": 131.64}, "sites": [["Al", "8f", 0.0877, 0.2532, 0.0326], ["V", "4e", 0, 1.007, 0.25], ["Br", "8f", 0.0734, 0.231, 0.6923], ["Br", "8f", 0.0884, 0.2543, 0.2228], ["Br", "8f", 0.1596, 0.0083, 0.0298], ["Br", "8f", 0.166, 0.4899, 0.0521]], "relaxed_in": "r²SCAN+U+rVV10 (U = 1 eV on V)", "starting_structure": "a guess, made by putting other elements into another crystal's structure, and relaxing or resizing it with learned potentials"}, "ground_state": {"method": "r²SCAN+U+rVV10", "program": "dft", "energy_above_hull_meV_per_atom": 0, "magnetic_order": "antiferromagnetic"}, "notes_on_the_results": {"notes": ["Electrons, whose edge lies at the zone-boundary point k = (0.5, 0.5, 0): 3.94 mₑ along b, 200 at 9° from [10−1] and 480 at 19° from [101], with a harmonic mean of 11.5. Their density-of-states mass, with all bands and valleys, is 10.9 mₑ. At the edge's own wavevector, the next band of its spin lies 0.14 eV higher. Among the states within 0.1 eV of the edge, that vertical distance falls to zero.", "The valence band comes within 0.02 eV of its top at the zone-boundary point k = (0.5, 0.5, 0) too.", "Holes, whose edge lies at the zone-boundary point k = (0.5, 0.5, −0.5): 15.6 mₑ along b, 430 at 9° from [10−1] and 1000 at 19° from [101], with a harmonic mean of 44.5. Their band comes within 0.02 eV of that edge at the zone-boundary point k = (0.5, 0.5, 0), where the gap counts as direct. Their density-of-states mass, with all bands and valleys, is 16.3 mₑ. At the edge's own wavevector, the next band of its spin lies 0.08 eV lower. Among the states within 0.1 eV of the edge, that vertical distance falls to about 0.02 eV.", "HSE06 puts the conduction bottom at Γ, so the electrons' masses may differ from these."], "on_the_method": {"known_error": "We have no test on magnets or on bands as narrow as its electrons' and holes', whose masses depend strongly on the functional and the U, and whose real carriers often hop as small polarons."}}, "run_times": {"this_property": ["r²SCAN+U+rVV10 single point with band energies, 5 runs (22 atoms, 60 k-points, spin-polarised): from 21 s (bands at 1 k-point) to 2.5 min (bands at 320 k-points) on 16 vCPUs, summing to 7.3 min.", "BoltzTraP2, band interpolation and Boltzmann transport (22 atoms, 12 bands, 107 irreducible k-points): 3 s on 4 vCPUs (Intel Xeon).", "Together these used 2.0 vCPU-hours."]}}